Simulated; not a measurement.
{"formula": "Fe2RhAl4", "space_group": "P2/m", "property": "relaxed structure and formation energy", "method": {"name": "r²SCAN", "program": "dft", "known_error": "On magnetic metals in our tests, it missed measured formation enthalpies by 0.08 eV per atom and volumes by 2% on average. Its competing phases and elements may have used any of our builds. Put on one zero, their energies agreed within 0.13 meV per atom in nine of ten, but about one magnetic run in fifty ended in another state."}, "notes": ["A learned potential took the relaxation's first steps, and DFT finished it. No distortion of lower symmetry was looked for, except any that an order of spins or orbitals brings, so the crystal may be unstable against one.", "The hull is built from a list of measured and predicted phases of these elements, in the same method. Most of those were relaxed by a learned potential and then loosely by DFT, which in a few left the potential's cell as it was.", "In our tests the cohesive energies of 22 transition metals missed by 0.4 eV per atom on average, and a compound carries its elements' errors in proportion.", "The states at the Fermi level are averaged over about 0.1 eV.", "A label such as Al1 counts that element's sites, in the structure's order.", "The formation energy is relative to ferromagnetic bcc Fe, fcc Rh and fcc Al.", "Our list of phases has no other structure of this formula, so none was compared.", "r²SCAN puts the magnetic metals Cr, Fe and Co too low in energy beside many of their compounds, so one that has been made can seem unstable, most of all where that element is among its competing phases. In our tests, the formation energies of CoSb, Co₂P, Zr₂Co, HfCo₂, FeGe, FeSi and Cr₃Si lay about 0.1 to 0.2 eV per atom above measured ones, but those of Pt's alloys with Cr or Fe (CrPt₃, FePt, FePt₃ and Fe₃Pt) lay about as far below.", "r²SCAN can give a metal moments that are too large, or that the real one lacks, and can choose the wrong order."], "structure": {"cell": {"a": 5.029, "b": 4.231, "c": 5.066, "beta": 113.65}, "sites": [["Fe", "2m", 0.2179, 0, 0.7368], ["Rh", "1b", 0, 0.5, 0], ["Al", "1e", 0.5, 0.5, 0], ["Al", "1f", 0, 0.5, 0.5], ["Al", "2m", 0.2735, 0, 0.257]], "relaxed_in": "r²SCAN", "before_relaxation": {"source": "a calculated one from the Alexandria database", "space_group": "Cmmm", "cell": {"a": 5.549, "b": 8.401, "c": 4.194}, "sites": [["Fe", "4i", 0, 0.2597, 0], ["Rh", "2c", 0.5, 0, 0.5], ["Al", "4f", 0.25, 0.25, 0.5], ["Al", "4g", 0.2321, 0, 0]]}}, "values": {"formation_energy_eV_per_atom": -0.448, "energy_above_hull_meV_per_atom": 69, "cohesive_energy_eV_per_atom": 4.61, "band_gap_eV": 0.0, "states_at_fermi_level_per_eV_per_atom": 0.32, "unenhanced_sommerfeld_coefficient_mJ_per_K2_per_mol_of_atoms": 0.76, "density_g_per_cm3": 5.42, "volume_Å3_per_atom": 14.1, "magnetic_order": "antiferromagnetic", "kind_of_order_is_decided_in_this_method": true, "net_moment_μB_per_formula_unit": 0.0, "dimensions_of_bonding": 3, "is_polar": false, "nearest_neighbours_Å": {"Fe–Al": 2.46, "Rh–Al": 2.51}, "neighbours": {"Fe": "8 Al at 2.46 to 2.60 Å, 1 Fe at 2.52 Å and 2 Rh at 2.94 Å", "Rh": "8 Al (2 at 2.51, 2 at 2.53 and 4 at 2.57 Å) and 4 Fe at 2.94 Å [distorted cuboctahedron]", "Al1": "2 Rh at 2.51 Å, 4 Fe at 2.60 Å and 6 Al (2 at 2.76 and 4 at 2.94 Å)", "Al2": "4 Fe at 2.46 Å, 2 Rh at 2.53 Å and 6 Al (2 at 2.76 and 4 at 3.04 Å)", "Al3": "4 Fe at 2.48 to 2.56 Å, 2 Rh at 2.57 Å and 6 Al (1 at 2.60 and 5 at 2.93 to 3.04 Å)"}, "lowest_mixture_of_other_formulas": [{"formula": "Rh2Al5", "space_group": "P6_3/mmc", "share_of_atoms": 0.5, "formation_energy_eV_per_atom": -0.797, "structure_is_from": "the Materials Project"}, {"formula": "Fe2Al", "space_group": "P-3m1", "share_of_atoms": 0.3, "formation_energy_eV_per_atom": -0.227, "structure_is_from": "Alexandria"}, {"formula": "Fe3Al4", "space_group": "C2/m", "share_of_atoms": 0.2, "formation_energy_eV_per_atom": -0.251, "structure_is_by_analogy": true}], "energy_above_that_mixture_meV_per_atom": 69}, "notes_on_the_results": {"notes": ["The crystal's relaxation began in space group Cmmm with 7 atoms in the primitive cell, and didn't keep that symmetry.", "Against the structure on which the magnetic orders were first compared, the lowest one's relaxation shifts atoms by up to 0.13 Å."]}, "run_times": {"relaxation_and_ground_state": ["The learned potential PET-OMat, first guess at the structure, which DFT may not use (7 atoms): 9 s on 4 vCPUs (AMD EPYC).", "r²SCAN single point, 10 runs (7 atoms): from 7 s (90 k-points, spin-polarised) to 18 s (504 k-points, spin-polarised, light settings) on 4 vCPUs (Intel Xeon), summing to 2.1 min.", "r²SCAN single point, 21 runs (spin-polarised): from 5 s (14 atoms, 240 k-points, light settings) to 25 s (14 atoms, 480 k-points) on 16 vCPUs, summing to 4.4 min.", "r²SCAN relaxation, 7 runs (spin-polarised): from 8 s (7 atoms, 420 k-points, 6 steps) to 25 s (14 atoms, 196 k-points, 7 steps) on 16 vCPUs, summing to 2.0 min.", "r²SCAN single point with band energies (14 atoms, 480 k-points, bands at 322 k-points, spin-polarised): 50 s on 16 vCPUs (Intel Xeon).", "Together these used 2.1 vCPU-hours."]}}